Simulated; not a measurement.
{"formula": "Sr2Sb", "space_group": "P4/nmm", "property": "magnetic ground state among collinear orders", "method": {"name": "r²SCAN+rVV10", "program": "dft", "known_error": "On insulators without a U in our tests, it told rightly whether a magnet has a net moment or is an antiferromagnet in 124 of 135, missed measured ordered moments by 0.4 μB on average, and gave an order to 9 of 22 that really have none. Its competing phases and elements may have used any of our builds. Put on one zero, their energies agreed within 0.13 meV per atom in nine of ten, but about one magnetic run in fifty ended in another state."}, "notes": ["The moments are spins alone, and a site's is that within a sphere whose radius is about 0.4 of its atom's shortest bond.", "A label such as Sr1 counts that element's sites, in the structure's order.", "The values with spin–orbit coupling rest on a further run, with no atom moved and the spins started along c. All the others leave it out."], "caution": "Some of these results are doubtful; see the notes after them.", "values": {"magnetic_order": "antiferromagnetic", "kind_of_order_is_decided_in_this_method": true, "net_moment_μB_per_formula_unit": 0.0, "site_moments_μB": {"Sr1": [0.22, -0.22], "Sr2": [0.06, -0.06]}, "with_spin_orbit": {"sizes_of_spin_moments_μB": {"Sr": {"from": 0.06, "to": 0.22}}}, "without_it_on_the_same_k_points": {"sizes_of_spin_moments_μB": {"Sr": {"from": 0.06, "to": 0.22}}}, "list_of_orders": [{"order": "the ground state's order (spins opposed in all of the Sr1–Sr1 pairs at 9.03 Å)", "energy_meV_per_magnetic_atom": -2.0}, {"order": "parallel spins", "energy_meV_per_magnetic_atom": 0}, {"order": "no moments", "energy_meV_per_magnetic_atom": 264}]}, "structure": {"origin_choice": 2, "cell": {"a": 4.94, "c": 9.032}, "sites": [["Sr", "2a", 0.75, 0.25, 0], ["Sr", "2c", 0.25, 0.25, 0.3571], ["Sb", "2c", 0.25, 0.25, 0.7298]], "relaxed_in": "r²SCAN+rVV10", "starting_structure": "a calculated one from the Alexandria database"}, "ground_state": {"method": "r²SCAN+rVV10", "program": "dft", "energy_above_hull_meV_per_atom": 64}, "notes_on_the_results": {"notes": ["By their coarse meshes of k-points, the list's energies can be several meV off.", "Another structure of this formula, one from the Materials Project in space group I4/mmm, lies 33 meV per atom below the crystal.", "Spins are parallel out to 7.81 Å, and opposed in all of the Sr1–Sr1 pairs at 9.03 Å and in all at 9.68 Å. The spins form alternating (001) layers, 9.0 Å apart.", "This is the lowest state found from nine collinear starts. The list's distances and energies, per magnetic atom, are from rougher runs with fewer k-points, on the structure relaxed from parallel spins. With the two compared states relaxed and with the full k-points, this state lies 2.7 meV per magnetic atom below parallel spins. In the list, the states at 0 and +264 are metals. The atoms that count as magnetic here are half of the Sr.", "In r²SCAN+rVV10, a gap as narrow as this crystal's is often half the real one, or less."]}}